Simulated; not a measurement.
{"material": "amorphous SiO₂/largely crystalline HfO₂ with an oxide layer of 50% Ga and 50% Po", "family": "dipole layers between amorphous silica and largely crystalline hafnia", "design": {"dopant": "Ga", "codopant": "Po", "share": 50}, "added_cations_1e14_per_cm2": {"Ga": 3.63, "Po": 3.63}, "method": "Learned potentials made this structure. NEP89 quenched the two films, and PET-MAD relaxed them, and then, with every mass set to 25 u, melted the middle of the stack at 5000 K, held it at 3200 K for 4.5 ps, cooled it to 1400 K in 9 ps and then to 100 K, and relaxed it. r²SCAN at 500 eV (PAW, Γ point, dipole correction) then relaxed it for up to 12 steps, towards 0.12 eV/Å. Atoms tagged 0 stayed where the potentials put them, and those tagged 2 moved as one body. The undoped stacks' and crystalline oxides' values were calculated beforehand in the DFT code, with the same PAW files. A threshold shift is the vacuum step of a blank, which is the same stack with a layer of HfO₂, less this stack's.", "check_against_measurements": "This method missed its check: for six elements, differences between mean shifts were 0.32 V off, where 0.25 was allowed and predicting no change gives 0.44. That supports a large change's direction, and not its size. The other quantities are unchecked. No measured shift was compared for Ga. No measured shift was compared for Po.", "limits": "There is no silicon channel, gate metal or fixed charge, and the layer was put at the interface by hand. The potentials have no explicit long-range electrostatics. PET-MAD's energies favour large dipoles more than r²SCAN's do, so it probably exaggerates differences between layers. The slab's free faces can set its gap. The melt's height is fixed by an assumed volume for each oxide, which the added thickness mostly repeats.", "note": "This is one small glass. Its step scatters from glass to glass by 0.6 to 1.2 V, depending on the layer, so only the mean of many is a prediction. A state's shares are as the DFT code divides it among the atoms, and another division would give other shares.", "zero_of_the_shifts": "The blank only adds HfO₂ to HfO₂, which should shift nothing, yet its vacuum step lies 0.26 ± 0.05 V from that of the stack with no layer, for an unknown cause. So the zero of these shifts is unsure by about that much, and those from the blank were mostly more negative than the measured ones.", "threshold_shift_of_all_cells_V": {"mean": -0.516, "standard_error": 0.066, "cells": 127, "mean_from_the_stack_with_no_layer": -0.252}, "r2SCAN": {"vacuum_step_hafnia_less_silica_eV": -1.048, "slab_gap_eV": 3.402, "highest_filled_state_shares": {"O": 0.95, "Si": 0.0, "Hf": 0.04, "Po": 0.0, "Ga": 0.0}, "lowest_empty_state_shares": {"O": 0.48, "Si": 0.03, "Hf": 0.04, "Po": 0.43, "Ga": 0.02}, "threshold_shift_V": -0.896, "largest_force_left_eV_per_angstrom": 0.095, "dopants": {"Ga": {"effective_coordination_number": 4.01, "oxygen_bond_angstrom": 1.864, "share_of_its_oxygens_on_Si": 0.5, "share_of_its_oxygens_on_Hf": 0.5}, "Po": {"effective_coordination_number": 4.05, "oxygen_bond_angstrom": 2.12, "share_of_its_oxygens_on_Si": 0.29, "share_of_its_oxygens_on_Hf": 0.59}}, "Si_O_Si_bridges": 40, "oxygens_on_one_Si": 16, "O_O_bonds": 0}, "structure_from_the_learned_potentials": {"cell_angstrom": [10.5, 10.5, 29.0], "elements": "O O O O O Si Si O Si Si Si Si O O O O O O Si O O O Si O Si Si O Si Si O O O O O O Si O O O O Si O O O O Si Si Si O O O Si Si Si O O O O O O O Si O O O Si O O Si Si O O Hf Hf O Hf Hf O Hf O O O O O Hf O O O O Hf O O Hf Hf Hf Hf Hf O Hf O O Hf Hf O O O O O O O O Hf O O Hf O Hf O O O O O Hf O O Hf O O O O O Hf O O O O Hf O Hf O O O Hf O O O O O Po Po O Po O Ga Ga O O O O Po O O Ga O Ga O", "tags": "1110001010101101001111000100110001011100111010110101001111011100011100002121211222111211111221211111222121112222222222212111111221222111211212221111111111111111111111", "positions_angstrom": [[7.513, 0.534, 9.885], [1.011, 8.014, 9.206], [9.538, 5.078, 12.661], [3.056, 2.138, 5.218], [9.836, 2.84, 7.51], [6.588, 8.017, 8.467], [8.655, 5.828, 11.554], [6.633, 6.939, 7.263], [2.635, 8.222, 9.187], [5.746, 5.693, 6.775], [6.914, 2.6, 13.066], [9.728, 3.36, 5.956], [9.264, 9.072, 13.114], [4.896, 8.029, 16.32], [7.892, 8.933, 8.313], [0.552, 0.376, 11.993], [4.562, 0.267, 6.385], [6.863, 2.815, 7.451], [6.363, 6.225, 11.036], [6.782, 1.671, 14.368], [8.462, 2.758, 12.677], [6.334, 7.348, 9.894], [1.737, 2.535, 6.051], [1.404, 1.349, 7.128], [3.181, 6.99, 6.631], [0.448, 6.568, 9.712], [0.522, 5.616, 8.46], [4.098, 9.515, 7.252], [10.246, 9.44, 11.904], [2.674, 6.547, 13.073], [2.936, 9.624, 8.403], [5.341, 8.984, 8.141], [10.031, 4.957, 6.081], [9.544, 9.506, 10.414], [1.696, 6.51, 6.23], [7.148, 2.175, 15.889], [3.116, 8.066, 10.744], [10.374, 3.158, 14.498], [3.284, 7.019, 8.265], [5.412, 4.876, 8.136], [4.469, 6.536, 15.932], [0.564, 1.659, 9.625], [7.47, 6.854, 12.201], [1.871, 3.975, 6.82], [6.164, 1.803, 11.875], [6.883, 3.196, 5.856], [9.863, 3.49, 13.019], [1.033, 1.702, 11.177], [3.531, 8.483, 6.129], [0.433, 3.017, 11.897], [0.426, 2.668, 5.096], [2.085, 7.216, 11.74], [5.512, 3.273, 8.251], [0.095, 1.511, 8.083], [9.51, 6.624, 10.437], [7.471, 5.03, 10.728], [1.485, 6.009, 10.829], [6.169, 4.064, 13.315], [6.562, 4.777, 5.726], [9.867, 8.134, 16.129], [5.65, 1.882, 19.687], [8.642, 10.086, 9.182], [9.449, 0.382, 7.985], [4.343, 6.039, 6.051], [8.344, 2.953, 5.248], [6.472, 0.34, 11.129], [5.21, 2.914, 9.77], [4.913, 5.806, 11.486], [0.892, 5.282, 6.921], [4.426, 1.811, 6.009], [4.299, 2.592, 7.432], [5.72, 2.302, 5.161], [7.432, 1.881, 23.474], [1.297, 7.448, 15.944], [2.18, 0.738, 23.894], [0.56, 8.455, 19.614], [3.932, 1.888, 23.474], [9.052, 1.739, 19.575], [0.352, 3.213, 19.645], [2.177, 5.991, 23.902], [0.429, 3.141, 21.895], [9.18, 8.431, 23.843], [4.959, 0.035, 10.586], [6.97, 9.798, 12.188], [3.84, 8.572, 19.746], [5.684, 0.737, 23.897], [5.565, 5.474, 16.532], [2.643, 1.871, 11.264], [7.257, 4.053, 18.272], [7.384, 2.923, 19.828], [2.068, 7.124, 20.206], [0.427, 5.666, 22.087], [3.927, 7.141, 23.472], [9.227, 0.467, 18.1], [9.18, 9.799, 22.365], [3.955, 2.89, 19.834], [7.569, 8.496, 19.666], [7.538, 3.726, 15.671], [5.706, 9.819, 16.749], [2.532, 1.701, 16.74], [9.177, 5.989, 23.904], [0.429, 1.884, 23.475], [5.681, 9.802, 22.369], [5.695, 9.208, 20.24], [5.679, 5.993, 23.901], [2.186, 9.694, 20.227], [2.941, 6.136, 16.294], [1.526, 7.577, 17.89], [7.432, 0.416, 22.076], [5.679, 3.179, 23.849], [9.18, 3.176, 23.857], [2.179, 9.805, 22.365], [2.176, 8.432, 23.837], [0.429, 8.392, 21.884], [7.43, 7.138, 23.474], [0.429, 0.419, 22.079], [9.179, 4.548, 22.382], [7.439, 3.139, 21.896], [5.676, 8.434, 23.843], [4.262, 6.825, 18.86], [3.93, 8.393, 21.885], [4.386, 0.152, 15.222], [5.788, 5.358, 18.559], [3.926, 4.266, 18.382], [2.222, 1.883, 19.474], [7.393, 8.567, 13.714], [9.42, 7.494, 18.826], [7.434, 8.388, 21.887], [3.928, 5.665, 22.088], [0.928, 8.302, 12.064], [3.933, 0.419, 22.081], [5.68, 4.553, 22.379], [2.181, 3.179, 23.849], [0.175, 5.696, 15.875], [0.59, 10.122, 18.183], [2.137, 4.342, 20.294], [0.428, 7.14, 23.471], [4.874, 6.006, 14.364], [2.46, 5.8, 18.768], [9.178, 0.732, 23.895], [9.225, 4.21, 20.28], [7.431, 5.665, 22.088], [2.177, 4.552, 22.378], [3.931, 3.141, 21.892], [2.347, 8.725, 14.864], [5.23, 8.407, 13.547], [7.037, 9.512, 15.384], [0.02, 2.305, 17.645], [8.92, 6.516, 16.856], [1.05, 3.453, 16.286], [9.264, 9.594, 20.182], [3.691, 9.596, 13.61], [8.316, 1.342, 16.586], [6.65, 5.124, 14.927], [2.284, 0.482, 18.235], [7.393, 9.834, 18.135], [3.869, 9.936, 18.145], [6.93, 6.978, 18.6], [3.639, 3.292, 14.668], [3.948, 4.734, 13.053], [0.867, 4.585, 18.168], [5.686, 4.387, 20.345], [4.191, 1.64, 10.46], [7.677, 6.671, 14.945], [4.091, 1.948, 15.783], [5.737, 1.701, 16.677]]}, "structure_after_r2SCAN": {"cell_angstrom": [10.5, 10.5, 29.0], "elements": "O O O O O Si Si O Si Si Si Si O O O O O O Si O O O Si O Si Si O Si Si O O O O O O Si O O O O Si O O O O Si Si Si O O O Si Si Si O O O O O O O Si O O O Si O O Si Si O O Hf Hf O Hf Hf O Hf O O O O O Hf O O O O Hf O O Hf Hf Hf Hf Hf O Hf O O Hf Hf O O O O O O O O Hf O O Hf O Hf O O O O O Hf O O Hf O O O O O Hf O O O O Hf O Hf O O O Hf O O O O O Po Po O Po O Ga Ga O O O O Po O O Ga O Ga O", "tags": "1110001010101101001111000100110001011100111010110101001111011100011100002121211222111211111221211111222121112222222222212111111221222111211212221111111111111111111111", "positions_angstrom": [[7.546, 0.575, 9.86], [1.038, 8.028, 9.19], [9.677, 5.193, 12.657], [3.056, 2.138, 5.218], [9.836, 2.84, 7.51], [6.588, 8.017, 8.467], [8.74, 5.896, 11.568], [6.633, 6.939, 7.263], [2.658, 8.224, 9.189], [5.746, 5.693, 6.775], [7.085, 2.762, 13.059], [9.728, 3.36, 5.956], [9.383, 9.086, 13.129], [5.044, 8.289, 16.225], [7.892, 8.933, 8.313], [0.549, 0.439, 11.981], [4.562, 0.267, 6.385], [6.863, 2.815, 7.451], [6.455, 6.265, 11.054], [6.932, 1.845, 14.366], [8.652, 2.872, 12.734], [6.393, 7.37, 9.903], [1.737, 2.535, 6.051], [1.404, 1.349, 7.128], [3.181, 6.99, 6.631], [0.497, 6.584, 9.707], [0.522, 5.616, 8.46], [4.098, 9.515, 7.252], [10.301, 9.48, 11.883], [2.733, 6.582, 13.067], [2.936, 9.624, 8.403], [5.341, 8.984, 8.141], [10.031, 4.957, 6.081], [9.566, 9.522, 10.407], [1.696, 6.51, 6.23], [7.362, 2.363, 15.86], [3.173, 8.096, 10.73], [10.658, 3.389, 14.493], [3.284, 7.019, 8.265], [5.412, 4.876, 8.136], [4.632, 6.791, 15.858], [0.556, 1.702, 9.62], [7.549, 6.916, 12.209], [1.871, 3.975, 6.82], [6.356, 1.966, 11.861], [6.883, 3.196, 5.856], [10.05, 3.622, 13.037], [1.061, 1.741, 11.158], [3.531, 8.483, 6.129], [0.572, 3.095, 11.889], [0.426, 2.668, 5.096], [2.144, 7.26, 11.738], [5.512, 3.273, 8.251], [0.095, 1.511, 8.083], [9.566, 6.68, 10.429], [7.564, 5.072, 10.755], [1.552, 6.049, 10.817], [6.345, 4.226, 13.309], [6.562, 4.777, 5.726], [10.015, 8.418, 16.166], [5.962, 2.399, 19.63], [8.65, 10.084, 9.178], [9.449, 0.382, 7.985], [4.343, 6.039, 6.051], [8.344, 2.953, 5.248], [6.601, 0.473, 11.184], [5.223, 2.9, 9.766], [4.998, 5.853, 11.476], [0.892, 5.282, 6.921], [4.426, 1.811, 6.009], [4.299, 2.592, 7.432], [5.72, 2.302, 5.161], [7.732, 2.367, 23.441], [1.414, 7.692, 15.903], [2.479, 1.223, 23.86], [0.81, 8.852, 19.576], [4.232, 2.374, 23.441], [9.284, 2.205, 19.567], [0.638, 3.653, 19.639], [2.476, 6.477, 23.868], [0.729, 3.627, 21.862], [9.479, 8.916, 23.81], [5.065, 0.085, 10.752], [7.162, 9.987, 12.259], [4.115, 8.976, 19.75], [5.984, 1.223, 23.864], [5.745, 5.762, 16.492], [2.679, 1.802, 11.216], [7.618, 4.644, 18.248], [7.685, 3.459, 19.795], [2.373, 7.592, 20.147], [0.727, 6.152, 22.054], [4.227, 7.627, 23.438], [9.499, 0.887, 18.121], [9.48, 10.284, 22.332], [4.246, 3.347, 19.817], [7.863, 8.916, 19.627], [7.685, 3.928, 15.677], [5.94, 10.041, 16.768], [2.76, 2.012, 16.79], [9.477, 6.475, 23.871], [0.728, 2.37, 23.441], [5.981, 10.288, 22.335], [5.987, 9.601, 20.194], [5.979, 6.479, 23.868], [2.462, 10.153, 20.159], [3.113, 6.404, 16.277], [1.676, 7.89, 17.834], [7.732, 0.902, 22.043], [5.979, 3.665, 23.815], [9.48, 3.662, 23.824], [2.478, 10.29, 22.332], [2.476, 8.918, 23.804], [0.728, 8.878, 21.851], [7.73, 7.624, 23.44], [0.728, 0.905, 22.046], [9.479, 5.034, 22.349], [7.739, 3.624, 21.862], [5.975, 8.919, 23.81], [4.535, 7.26, 18.816], [4.23, 8.879, 21.852], [4.574, 0.355, 15.213], [6.04, 5.832, 18.498], [4.209, 4.695, 18.355], [2.514, 2.322, 19.482], [7.516, 8.682, 13.752], [9.647, 7.804, 18.924], [7.734, 8.874, 21.854], [4.228, 6.151, 22.055], [0.996, 8.36, 12.017], [4.233, 0.905, 22.048], [5.979, 5.039, 22.346], [2.481, 3.664, 23.816], [0.347, 5.938, 15.863], [0.843, 10.501, 18.162], [2.427, 4.807, 20.264], [0.727, 7.626, 23.438], [5.01, 6.176, 14.317], [2.73, 6.215, 18.724], [9.478, 1.218, 23.862], [9.545, 4.693, 20.238], [7.731, 6.151, 22.054], [2.476, 5.037, 22.344], [4.231, 3.627, 21.859], [2.504, 8.896, 14.735], [5.362, 8.566, 13.506], [7.235, 9.71, 15.379], [0.253, 2.703, 17.656], [9.088, 6.819, 16.94], [1.297, 3.796, 16.283], [9.534, 10.05, 20.111], [3.889, 9.812, 13.617], [8.603, 1.617, 16.516], [6.812, 5.315, 14.915], [2.55, 0.842, 18.324], [7.676, 10.236, 18.121], [4.145, 10.284, 18.116], [7.17, 7.508, 18.346], [3.843, 3.494, 14.706], [4.083, 4.866, 13.072], [1.183, 4.956, 18.121], [5.988, 4.901, 20.297], [4.215, 1.604, 10.407], [7.844, 6.857, 14.984], [4.304, 2.141, 15.818], [5.976, 1.87, 16.679]]}, "run_times": ["melt and quench of 2 cells with the learned potential PET-MAD, 64 runs (166 atoms): 2,006 to 6,921 s each on 4 vCPUs (AMD EPYC, Intel Xeon).", "r²SCAN relaxation, 128 runs (166 atoms): 451 to 1,874 s each on 16 vCPUs (AMD EPYC, Intel Xeon).", "HSE06 single point, 4 runs (166 atoms): 658 to 1,834 s each on 16 vCPUs (AMD EPYC, Intel Xeon)."]}